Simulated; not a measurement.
{"formula": "Mg12InGa6", "space_group": "R-3", "property": "Bader charges", "method": {"name": "r²SCAN, with Bader's analysis of the density", "program": "our DFT code", "known_error": "In our tests on over 100 crystals, our DFT code's and VASP's mean charges of an element differed by 0.01 e in the median, and by about 0.3 e at most, in perchlorates, where our DFT code's match a calculation with all the electrons."}, "notes": ["Sites are numbered by element in the order of the structure's list, and are given only where an element's atoms differ by 0.05 e or more.", "A Bader charge is not an oxidation state: in a salt it's usually smaller, and in an alloy it also counts how the atoms share the space.", "Our own script averages the atoms' charges, and gives any maximum of the density on a bond between two like atoms of a non-metal or metalloid to those atoms.", "Electrons between the atoms, as in an electride, count as an atom's unless the density has a maximum there."], "structure": {"cell": {"a": 13.203, "c": 7.549}, "sites": [["Mg", "18f", 0.0047, 0.1386, 0.6623], ["Mg", "18f", 0.0639, 0.5652, 0.6702], ["In", "3a", 0, 0, 0], ["Ga", "18f", 0.0252, 0.2745, 0.3353]], "relaxed_in": "r²SCAN", "starting_structure": "a calculated one from the Alexandria database"}, "values": {"mean_charges_e": {"Mg": 1.34, "In": -3.55, "Ga": -2.08}, "charges_of_unlike_sites_e": {"Mg1": 1.29, "Mg2": 1.38}, "mean_basin_volumes_Å3": {"Mg": 8.6, "In": 55.5, "Ga": 37.0}}, "ground_state": {"method": "r²SCAN", "program": "our DFT code", "energy_above_hull_meV_per_atom": 75, "magnetic_order": "none"}, "run_times": {"this_property": ["Our DFT code, r²SCAN single point with Bader charges (19 atoms, 256 k-points): 26 s on 16 vCPUs (Intel Xeon)."]}}